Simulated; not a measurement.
{"formula": "MnCu5Zn6", "space_group": "Immm", "property": "Bader charges", "method": {"name": "r²SCAN, with Bader's analysis of the density", "program": "our DFT code", "known_error": "In our tests on over 100 crystals, our DFT code's and VASP's mean charges of an element differed by 0.01 e in the median, and by about 0.3 e at most, in perchlorates, where our DFT code's match a calculation with all the electrons."}, "notes": ["Sites are numbered by element in the order of the structure's list, and are given only where an element's atoms differ by 0.05 e or more.", "A Bader charge is not an oxidation state: in a salt it's usually smaller, and in an alloy it also counts how the atoms share the space.", "Our own script averages the atoms' charges, and gives any maximum of the density on a bond between two like atoms of a non-metal or metalloid to those atoms.", "Electrons between the atoms, as in an electride, count as an atom's unless the density has a maximum there.", "The remaining notes are on the crystal's structure and ground state.", "r²SCAN can give a metal moments that are too large, or that the real one lacks, and can choose the wrong order."], "values": {"mean_charges_e": {"Mn": 0.52, "Cu": -0.2, "Zn": 0.08}, "charges_of_unlike_sites_e": {"Cu1": -0.18, "Cu2": -0.15, "Cu3": -0.25, "Zn1": 0.04, "Zn2": 0.1}, "mean_basin_volumes_Å3": {"Mn": 12.2, "Cu": 12.9, "Zn": 12.7}}, "structure": {"cell": {"a": 3.846, "b": 6.964, "c": 11.431}, "sites": [["Mn", "2a", 0, 0, 0], ["Cu", "2d", 0.5, 0, 0.5], ["Cu", "4i", 0, 0, 0.3253], ["Cu", "4j", 0.5, 0, 0.1626], ["Zn", "4h", 0, 0.2362, 0.5], ["Zn", "8l", 0, 0.2595, 0.1681]], "relaxed_in": "r²SCAN", "starting_structure": "a calculated one from the Alexandria database"}, "ground_state": {"method": "r²SCAN", "program": "our DFT code", "energy_above_hull_meV_per_atom": 30, "magnetic_order": "ferromagnetic"}, "run_times": {"this_property": ["Our DFT code, r²SCAN single point with Bader charges (12 atoms, 768 k-points, spin-polarised): 51 s on 16 vCPUs (AMD EPYC)."]}}